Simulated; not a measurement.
{"formula": "Li3PuSb2", "space_group": "P-3m1", "property": "orbital make-up of the electronic states", "method": {"name": "r²SCAN, with Löwdin's projections of the states", "program": "our DFT code", "known_error": "In our tests on 61 crystals, our DFT code and VASP agreed within 0.05 eV on a centre and 1 point on a share nine times in ten, but another choice of orbitals often changes a share by 10 to 60% of itself, and typically moves a centre by 0.1 eV, or by 0.3 for an early metal's d and 0.7 for a metal's p."}, "notes": ["Our DFT code projects the states on free atoms' orbitals, made orthogonal by Löwdin's method, and our own script averages over energy, so counts and shares are approximate.", "A shell's centre is the mean energy of the middle 80% of its filled states, over all its element's atoms, and its marks are the means around their 10% and 90% points. Its count includes its share of the bonds, so a formally empty shell has one too.", "Energies are from the Fermi level, and states are counted down to −12 eV, or −17 for Pu 6d, Sb 5s and Sb 5p. A shell may have gaps between its marks, so its centre is a mean and needn't be a level. Weight in a distant band can pull a mark far out, and the centre too.", "In reality the 5f states of Pu are much changed by spin–orbit coupling and by correlation, which are left out, so their figures are only a rough guide.", "Densities of states are of both spins, and are converged to about 5%, except beside narrow peaks and in dips. Those at the Fermi level are averaged over about 0.1 eV, so beside a steep edge they take in its tail.", "The rest of the states lies in shells that aren't named, such as most elements' outer s, or in no orbital, as between the atoms. Most metals' empty p shells aren't projected on, so their neighbours' counts and shares take in part of that weight.", "The d shell of Pu is wide enough to take in part of the neighbours' states, so its weight in the filled states and at the Fermi level can be too high.", "These states are calculated without spin–orbit coupling, which would split Sb 5p.", "The remaining notes are on the crystal's structure and ground state.", "A partly filled 5f shell has several states in r²SCAN, and a calculation can end in one that is up to 0.1 eV per atom above the lowest, with another gap and another ranking of the magnetic orders. In our tests, r²SCAN's volumes for metals with moments on plutonium ran from 6% too small to 10% too large.", "The ground state's moments on plutonium are the spins alone, without the orbital moments that spin–orbit coupling brings. The real moments on plutonium, and their order, may be quite different, and in many such metals they vanish.", "DFT can miss strong correlation in the 5f bands of plutonium, so the real states at the Fermi level may be quite different.", "r²SCAN can give a metal moments that are too large, or that the real one lacks, and can choose the wrong order."], "caution": "The crystal's structure or ground state is in some doubt; see the notes after the results.", "structure": {"cell": {"a": 4.593, "c": 7.296}, "sites": [["Li", "1a", 0, 0, 0], ["Li", "2d", "1/3", "2/3", 0.1458], ["Pu", "1b", 0, 0, 0.5], ["Sb", "2d", "1/3", "2/3", 0.7521]], "relaxed_in": "r²SCAN", "starting_structure": "a calculated one from the Open Quantum Materials Database"}, "values": {"filled_shells": {"Pu 6d": {"electrons_per_atom": 2.2, "centre_eV": null, "lower_mark_eV": null, "upper_mark_eV": -1.3}, "Pu 5f": {"electrons_per_atom": 5.3, "centre_eV": -1.32, "lower_mark_eV": -2.1, "upper_mark_eV": -0.8}, "Sb 5s": {"electrons_per_atom": 1.5, "centre_eV": -9.14, "lower_mark_eV": -9.6, "upper_mark_eV": -7.8}, "Sb 5p": {"electrons_per_atom": 4.2, "centre_eV": -2.29, "lower_mark_eV": -3.6, "upper_mark_eV": -1.1}}, "states_at_the_fermi_level_per_eV_per_atom": null, "mean_states_per_eV_per_atom_in_ranges_from_the_fermi_level": {"−1.5 to 0 eV": 0.6, "−0.3 to 0 eV": 0.018, "0 to 0.3 eV": 0.97, "0 to 1.5 eV": 0.38}, "shares_at_the_fermi_level_percent": {"Pu 5f": 94, "Sb 5p": 3, "Pu 6d": 2, "the rest": 1}, "states_at_the_fermi_level_per_eV_per_atom_of_its_element": null}, "ground_state": {"method": "r²SCAN", "program": "our DFT code", "energy_above_hull_meV_per_atom": 0, "magnetic_order": "antiferromagnetic", "kind_of_order_is_decided_in_this_method": false}, "notes_on_the_results": {"notes": ["Part of Pu 6d lies far down, among the s bands, which pull its lower mark down to −9.1 eV, and can pull its centre too, which comes out at −3.19 eV, so neither is given as a value.", "No value is given for the states at the Fermi level, since the states vary too steeply with energy there for an average to describe them.", "Within 1.5 eV of the Fermi level the density of states, per eV and atom and averaged over about 0.1 eV, is highest (1.44) at −0.85 eV. It stays above half of that from −2.53 to −0.73 eV, which reaches beyond those 1.5 eV. Within 1.5 eV of the Fermi level it is lowest (0.027) at −0.20 eV.", "The remaining notes are on the crystal's structure and ground state.", "The magnetic order is undecided, since the lowest states are too close to rank with confidence.", "The ground state's bands, in r²SCAN, touch or overlap only slightly, and that functional can close a real gap."]}, "run_times": {"this_property": ["Our DFT code, r²SCAN single point with density of states (12 atoms, 320 k-points, 2,250-point k-mesh for the density of states, spin-polarised): 90 s on 16 vCPUs (AMD EPYC)."]}}